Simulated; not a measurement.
{"material": "amorphous Al₃₈La₃₂Hf₃₀ oxide", "family": "amorphous high-κ oxides", "design": {"base": "La", "second": "Hf", "second_percent": 30, "third": "Al", "third_percent": 38, "fourth": null, "fourth_percent": 0, "nitrogen": 0}, "nominal_atomic_percent": {"Al": 14.34, "Hf": 11.32, "La": 12.08, "O": 62.26}, "method": "One cell of this glass, which learned potentials quenched from the melt and DFT then relaxed. One cell's values scatter about the glass's. Springs kept the hot anions from pairing. So fast a quench leaves more disorder than a real glass has, and the composition may really crystallise or unmix. VASP then calculated the cells in r²SCAN+rVV10 at one k-point, without spin. A cell counts as relaxed if no force is over 0.15 eV/Å. A learned potential proposes how the ions follow a strain or a field, and directions in which it slides are pinned. That can leave one cell's modulus a fifth too high. The moduli are Voigt's averages, an upper bound. Neighbours are counted within 1.32 times the cation's usual distance to its three nearest anions, and their means are over the cations. The mean bond length averages each kind of bond's median. The formation energy is from the elements' crystals and molecules, whose runs had their own cutoff and k-meshes, with no correction. The electrons' responses are plain r²SCAN's. The spectrum is of independent electrons on a finer mesh, with the empty bands raised by HSE06's shift. Tauc's line is fitted where α is 30,000 to 200,000 per cm, and no gap is given where it ends well below the cells' lowest transitions. The index is at 633 nm, from ε∞ in a finite field, with that spectrum's dispersion.", "check_against_measurements": {"summary": "Against measurements on dense films and bulk glasses of oxides and oxynitrides, this method's mean error, and its root-mean-square error in a change, were: density 1% low and 5% (45 cases); Young's modulus 18% low and 21% (29 cases); index 1% high and 3% (34 cases); dielectric constant κ 3% low and 37% (76 cases); Tauc gap 13% low and 23% (31 cases, and 1 with no value). Over amorphous materials of all sorts, they were 1% high and 2% for 50 bond lengths, and 1% high and 13% for 53 coordination numbers. No formation energy or thermal conductivity was compared.", "properties": {"density": {"bar": "met", "least_change_taken_as_resolved": "12%"}, "Young's modulus": {"bar": "missed, with an error in a change of 21% (23% among films), against a bar of 11% and 64% for predicting no change", "least_change_taken_as_resolved": "26%"}, "refractive index": {"bar": "missed, with an error in a change of 4.1% among films, against a bar of 3.5% and 19% for predicting no change", "least_change_taken_as_resolved": "7%"}, "dielectric constant κ": {"bar": "missed, with an error in a change of 37% (45% among films), against a bar of 15% and 90% for predicting no change", "least_change_taken_as_resolved": "57%"}, "Tauc gap": {"bar": "missed, with an error in a change of 23%, against a bar of 9% and 39% for predicting no change", "least_change_taken_as_resolved": "26%"}, "mean bond length": {"bar": "missed, with an error in a change of 2.7% among films, against a bar of 2% and 22% for predicting no change", "least_change_taken_as_resolved": "4%"}, "mean coordination number": {"bar": "missed, with an error in a change of 13% (15% among films), against a bar of 10% and 69% for predicting no change", "least_change_taken_as_resolved": "17%"}}}, "known_limit": "In the comparison with measurements, five of nine films with much La or Zr had a calculated κ of 1.6 to 1.8 times the measured one, though two of LaLuO₃ had a third too little. So a rise in κ that comes from adding either may not be real.", "atoms_in_the_cell": {"Al": 15, "Hf": 11, "La": 11, "O": 61}, "density_g_per_cm3": 6.26, "youngs_modulus_gpa": 126.415, "mean_coordination": 5.784, "mean_bond_length_angstrom": 2.169, "formation_energy_ev_per_atom": -3.594, "bulk_modulus_gpa": 116.237, "shear_modulus_gpa": 47.93, "failures": [], "structure_from_the_learned_potential": {"cubic_cell_side_angstrom": 10.9, "positions_angstrom": {"Al": [[3.482, 4.823, 5.745], [8.608, 7.939, 10.085], [0.61, 4.124, 0.972], [9.942, 2.047, 0.531], [8.727, 8.909, 7.476], [7.984, 5.128, 5.1], [5.691, 2.246, 1.828], [10.065, 6.651, 6.344], [1.136, 10.84, 4.614], [3.287, 8.674, 5.488], [5.997, 9.629, 8.701], [5.448, 1.572, 9.789], [0.143, 2.175, 6.765], [1.993, 6.515, 7.584], [9.428, 0.01, 9.661]], "Hf": [[2.458, 2.314, 2.246], [0.402, 4.628, 4.227], [9.286, 8.826, 4.396], [5.734, 2.617, 4.638], [5.717, 6.557, 0.5], [10.786, 6.408, 9.57], [5.481, 7.227, 4.067], [6.413, 10.225, 5.188], [7.78, 1.425, 7.451], [1.969, 1.024, 9.942], [3.361, 8.421, 10.235]], "La": [[10.855, 9.479, 1.342], [3.687, 1.132, 6.87], [7.211, 9.876, 1.473], [7.697, 4.014, 10.06], [0.921, 9.532, 7.777], [6.052, 6.613, 7.504], [2.549, 6.468, 2.243], [9.162, 1.829, 3.789], [3.444, 4.392, 9.876], [8.897, 6.02, 2.047], [3.842, 10.09, 2.383]], "O": [[4.346, 2.73, 2.924], [0.302, 6.029, 7.508], [10.136, 8.464, 6.337], [5.035, 8.661, 5.801], [10.237, 7.422, 0.301], [0.137, 9.628, 3.84], [6.025, 10.839, 9.952], [4.794, 8.32, 8.74], [2.953, 0.954, 0.822], [3.766, 1.929, 9.206], [5.623, 0.517, 1.821], [7.004, 5.1, 1.031], [2.188, 8.735, 1.026], [4.78, 6.017, 5.535], [9.658, 3.769, 0.835], [7.76, 8.865, 5.966], [9.393, 2.492, 7.307], [8.189, 10.458, 3.976], [2.393, 10.241, 5.761], [2.758, 10.173, 9.231], [3.629, 6.451, 10.889], [8.915, 1.637, 10.046], [5.631, 2.768, 0.167], [5.706, 5.488, 9.546], [8.435, 6.031, 6.579], [7.383, 7.645, 0.452], [9.065, 8.339, 2.519], [6.962, 2.585, 3.0], [9.187, 4.243, 4.119], [1.362, 1.462, 7.914], [0.798, 2.305, 0.253], [9.635, 0.815, 1.727], [8.833, 9.673, 10.702], [0.941, 4.901, 10.248], [2.1, 0.645, 3.363], [7.366, 6.474, 4.072], [4.944, 6.333, 2.389], [8.799, 6.046, 9.577], [6.078, 10.73, 7.286], [6.452, 2.402, 8.538], [7.393, 8.463, 8.63], [7.275, 1.386, 5.532], [4.899, 0.677, 4.876], [2.514, 4.087, 1.211], [6.714, 4.048, 5.577], [10.89, 0.866, 5.547], [0.259, 10.74, 9.955], [1.779, 7.453, 9.111], [8.958, 10.656, 7.96], [4.052, 3.148, 5.778], [2.365, 5.199, 4.415], [9.9, 8.275, 8.751], [5.976, 9.113, 3.453], [2.237, 7.818, 6.529], [0.646, 3.021, 2.904], [3.373, 8.137, 3.819], [10.415, 6.51, 4.637], [0.673, 3.543, 5.846], [3.117, 5.204, 7.501], [4.907, 8.647, 0.664], [0.406, 5.486, 2.194]]}}, "structure_relaxed_by_dft": {"cubic_cell_side_angstrom": 10.893, "positions_angstrom": {"Al": [[3.484, 4.819, 5.744], [8.603, 7.93, 10.083], [0.622, 4.117, 0.974], [9.933, 2.052, 0.518], [8.723, 8.893, 7.469], [7.972, 5.125, 5.092], [5.688, 2.27, 1.821], [10.067, 6.644, 6.341], [1.142, 10.823, 4.615], [3.286, 8.658, 5.496], [5.995, 9.618, 8.702], [5.435, 1.58, 9.781], [0.139, 2.162, 6.759], [1.991, 6.507, 7.596], [9.409, 0.015, 9.646]], "Hf": [[2.459, 2.312, 2.249], [0.399, 4.631, 4.216], [9.289, 8.809, 4.396], [5.74, 2.609, 4.628], [5.711, 6.556, 0.505], [10.774, 6.399, 9.564], [5.474, 7.223, 4.061], [6.419, 10.216, 5.185], [7.768, 1.415, 7.451], [1.967, 1.023, 9.929], [3.352, 8.423, 10.243]], "La": [[10.844, 9.485, 1.343], [3.673, 1.136, 6.848], [7.224, 9.879, 1.483], [7.684, 4.005, 10.058], [0.916, 9.53, 7.774], [6.047, 6.609, 7.492], [2.549, 6.48, 2.237], [9.163, 1.826, 3.788], [3.45, 4.389, 9.877], [8.887, 6.013, 2.033], [3.861, 10.096, 2.395]], "O": [[4.347, 2.734, 2.923], [0.301, 6.016, 7.509], [10.136, 8.458, 6.333], [5.033, 8.654, 5.801], [10.24, 7.435, 0.295], [0.149, 9.616, 3.827], [6.023, 10.841, 9.941], [4.793, 8.313, 8.749], [2.943, 0.958, 0.825], [3.756, 1.925, 9.194], [5.631, 0.54, 1.804], [6.978, 5.085, 1.04], [2.188, 8.752, 1.038], [4.78, 6.014, 5.534], [9.652, 3.771, 0.827], [7.756, 8.845, 5.961], [9.385, 2.472, 7.306], [8.187, 10.449, 3.97], [2.39, 10.221, 5.765], [2.749, 10.162, 9.227], [3.623, 6.455, 10.891], [8.888, 1.637, 10.039], [5.603, 2.788, 0.157], [5.703, 5.498, 9.539], [8.43, 6.036, 6.567], [7.384, 7.634, 0.464], [9.065, 8.33, 2.519], [6.967, 2.587, 2.993], [9.184, 4.247, 4.115], [1.358, 1.451, 7.903], [0.793, 2.307, 0.237], [9.621, 0.815, 1.715], [8.822, 9.662, 10.678], [0.951, 4.899, 10.243], [2.112, 0.657, 3.382], [7.361, 6.47, 4.061], [4.934, 6.326, 2.393], [8.78, 6.039, 9.589], [6.087, 10.717, 7.282], [6.44, 2.407, 8.532], [7.391, 8.454, 8.631], [7.27, 1.385, 5.53], [4.896, 0.667, 4.859], [2.52, 4.081, 1.21], [6.71, 4.043, 5.578], [10.88, 0.846, 5.547], [0.249, 10.743, 9.947], [1.774, 7.45, 9.119], [8.954, 10.64, 7.947], [4.053, 3.144, 5.77], [2.365, 5.198, 4.416], [9.894, 8.249, 8.736], [5.977, 9.104, 3.447], [2.237, 7.803, 6.536], [0.637, 3.029, 2.877], [3.374, 8.128, 3.823], [10.412, 6.518, 4.629], [0.659, 3.523, 5.823], [3.118, 5.194, 7.505], [4.906, 8.65, 0.674], [0.406, 5.484, 2.192]]}}, "run_times": ["melt and quench on the learned potential PET-MAD-S 1.6 (with VASP's single points, to correct its pressure), 6 runs (98 to 101 atoms): 3,887 to 5,449 s each on 4 vCPUs (Intel Xeon).", "r²SCAN+rVV10 relaxation in VASP, 6 runs (98 to 101 atoms): 343 to 942 s each on 16 vCPUs (AMD EPYC, Intel Xeon).", "r²SCAN response to a field in VASP, 4 runs (98 atoms): 1,644 to 2,717 s each on 16 vCPUs (AMD EPYC).", "r²SCAN+rVV10 force constants in VASP, 4 runs (98 atoms): 636 to 1,732 s each on 16 vCPUs (AMD EPYC).", "r²SCAN+rVV10 elastic constants in VASP, 6 runs (98 to 101 atoms): 1,160 to 1,899 s each on 16 vCPUs (AMD EPYC, Intel Xeon).", "HSE06 levels in VASP, 4 runs (98 atoms): 293 to 331 s each on 16 vCPUs (AMD EPYC).", "r²SCAN optical spectrum in VASP, 4 runs (98 atoms): 720 to 1,255 s each on 16 vCPUs (AMD EPYC)."]}